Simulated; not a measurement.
{"formula": "La3W2N6", "space_group": "I4/mmm", "property": "plasma frequency and Fermi velocity", "method": {"name": "r²SCAN", "program": "The DFT code and BoltzTraP2 26.3.1", "known_error": "In our tests on 28 metals, its plasma frequencies missed the measured ones by 13% in the median and were mostly too high, most of all in the magnets Fe and FeSn, at 1.7 and 2.6 times the measured."}, "notes": ["BoltzTraP2 interpolated the bands from 302 irreducible k-points. The sums over the Fermi surface are at 300 K, without spin–orbit coupling. The plasma frequency is Drude's, unscreened. All electrons are taken to have one mean free path λ, which isn't calculated. Correlations that make electrons heavier are left out."], "structure": {"cell": {"a": 4, "c": 20.049}, "sites": [["La", "2a", 0, 0, 0], ["La", "4e", 0, 0, 0.182], ["W", "4e", 0, 0, 0.4016], ["N", "4e", 0, 0, 0.3047], ["N", "8g", 0, 0.5, 0.0881]], "relaxed_in": "r²SCAN", "starting_structure": "a calculated one from the Open Quantum Materials Database"}, "values": {"plasma_frequency_eV": 3.36, "rms_fermi_velocity_1e5_m_per_s": 4.15, "resistivity_times_mean_free_path_1e-16_ohm_m2": 20.7, "lowest_plasma_frequency_eV": 1.18, "highest_plasma_frequency_eV": 4.03, "resistivity_times_mean_free_path_along_best_axis_1e-16_ohm_m2": 14.8, "resistivity_times_mean_free_path_along_worst_axis_1e-16_ohm_m2": 104}, "ground_state": {"method": "r²SCAN", "program": "dft", "energy_above_hull_meV_per_atom": 40, "magnetic_order": "none"}, "notes_on_the_results": {"notes": ["The plasma frequency is 4.03 eV in the ab plane and 1.18 along c, with a root mean square of 3.36. On their own k-mesh, these sums have 0.37 states per eV and atom at the Fermi level.", "The resistivity times λ is 14.8 × 10⁻¹⁶ Ω m² in the ab plane and 104 along c, with a harmonic mean of 20.7."]}, "run_times": {"this_property": ["r²SCAN single point with band energies (11 atoms, 288 k-points, bands at 60 k-points): 18 s on 4 vCPUs (AMD EPYC).", "r²SCAN single point with band energies, 4 runs (11 atoms, 288 k-points): from 9 s (bands at 157 k-points) to 17 s (bands at 320 k-points) on 16 vCPUs (AMD EPYC), summing to 55 s.", "BoltzTraP2, band interpolation and Boltzmann transport, 3 runs (11 atoms, 6 bands): from 4 s (60 irreducible k-points) to 4 s (302 irreducible k-points) on 4 vCPUs (Intel Xeon), summing to 12 s.", "Together these used 17 vCPU-minutes."]}}